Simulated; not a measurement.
{"formula": "MgIn12Bi6", "space_group": "R-3m", "property": "optical response and colour of a metal", "method": {"name": "r²SCAN+rVV10", "program": "dft", "known_error": "In our tests on 21 metals, its reflectance near 633 nm missed the measured one by 4 percentage points in the median, but by 19 to 28 in copper, TiN and AuAl₂, and in an earlier test by 38 in VN."}, "notes": ["The spectrum is that of independent particles, without local fields or spin–orbit coupling. The free electrons' damping isn't calculated, but taken as 0.1 eV. The transitions between bands are smeared by 0.1 eV, and their lifetimes, which would smooth peaks and dips, are left out.", "A reflectance is a flat surface's at normal incidence, and the colour is that of its mirror reflection in daylight. They and ε are means over polarisations. The film is free-standing and has that mean ε, and the sunlight is AM1.5G. The sphere is far smaller than the wavelength, and a value for a range is a mean over photon energy. The dip is the lowest clear local minimum from 390 to 750 nm, and its place is only rough.", "The lowest plasmon is taken as the first energy at which ε₁ rises through zero with an ε₂ under 2, or under 5 if that zero is sharp. The strongest peak of energy loss can lie far higher. Over 8 eV ε₁ often grazes zero, so the plasmon can be many eV wide, and another zero could have counted. Its energy hasn't been tested against measurement."], "values": {"unscreened_plasma_energy_of_free_electrons_eV": 4.3, "least_unscreened_plasma_energy_over_polarisations_eV": 4.0, "polarisation_of_plasmon_and_onset": "across c", "lowest_plasmon_eV": 11.44, "interband_onset_eV": null, "reflectance_percent": {"450 nm": 75, "550 nm": 77, "633 nm": 79, "650 nm": 79}, "permittivity_at_633_nm": {"ε1": -25, "ε2": 23}, "dip_in_reflectance": {"wavelength_nm": 390, "reflectance_percent": 73}, "interband_ε2": {"0.5 eV": 219, "0.75 eV": 138, "1 eV": 79, "1.25 eV": 51, "1.5 eV": 37, "2 eV": 22, "3 eV": 12, "5 eV": 2.6}, "plasmonic_quality_−ε1/ε2_at_633_nm": 1.1, "colour_CIELAB": {"L*": 90, "a*": 0, "b*": 2, "C*": 2}, "sunlight_absorbed_by_an_opaque_piece_percent": 20, "daylight_through_a_10_nm_film_percent": 16, "width_of_hyperbolic_range_eV": 0.0, "absorption_of_a_small_sphere_in_water_um2_per_um3": {"400 to 700 nm": 9.2, "700 to 1350 nm": 1.9}, "mean_interband_ε2_from_800_to_2500_nm": 95}, "structure": {"cell": {"a": 9.359, "c": 21.388}, "sites": [["Mg", "3a", 0, 0, 0], ["In", "18h", 0.1096, 0.8904, 0.4077], ["In", "18h", 0.1132, 0.8868, 0.1464], ["Bi", "18h", 0.1546, 0.8454, 0.7153]], "relaxed_in": "r²SCAN+rVV10", "starting_structure": "a calculated one from the Alexandria database"}, "ground_state": {"method": "r²SCAN+rVV10", "program": "dft", "energy_above_hull_meV_per_atom": 93, "magnetic_order": "none"}, "notes_on_the_results": {"notes": ["The free electrons' plasma energy is 4.30 eV (4.4 across c and 4.0 along c). The plasmon is given for light polarised across c, where the crystal conducts best. With the transitions between bands, the lowest plasmon lies at 11.44 eV, where that polarisation's ε₁ rises through zero and ε₂, with the free electrons' part, is 0.34.", "For light polarised across c, the ε₂ of the transitions between bands is already over 1 at 0.3 eV, the lowest energy that is looked at, so no onset is given. A clear window, in which it stays under 1 just above the plasmon, is looked for only where the plasmon lies under 5 eV.", "At 633 nm, depending on the polarisation, it reflects 80% across c and 76% along c, a contrast of 4 points.", "The absorption of a small sphere of it in water has no strong, clear peak between 0.5 and 5 eV, but rises to 89 μm² per μm³ by 5 eV. The sphere's plasmon needs ε₁ near −3.5 and a small ε₂."]}, "run_times": {"this_property": ["r²SCAN+rVV10 single point with independent-particle optics (19 atoms, 5×5×5 k-mesh, 277 bands, k·p interpolation between the k-points): 76 s on 16 vCPUs (Intel Xeon)."]}}